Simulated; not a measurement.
{"series": "Ions by the loss of L from Ir(Me-amd)L (L neutral), in the gas", "what_changes": "the ligand L", "about": "These values are gathered from the members' own records, and the series may have further members that aren't given here. A pair of members is compared in the methods that have both. The methods disagree on it if two put it in opposite orders, each by more than any stated margin, and it's otherwise too close to tell if one is within that margin. Signs are counted likewise. A percentage is null where the mean size is within the margin. Agreement between methods doesn't show that they're right.", "quantities": [{"quantity": "the threshold at 0 K of dissociative ionisation, in eV", "methods_and_checks": ["A threshold is the least energy that an electron has to bring for the parts at rest, with no barrier or resonance calculated, and a negative one means that the step gives out energy. Single points in PySCF, in a triple-zeta basis with diffuse functions (quadruple zeta for CCSD(T)), on ωB97X-D3(BJ) structures, with a shared spin–orbit shift and, unless the value is vertical, zero-point energy. A member may never have been made. Each ion has the lowest form that any start reached. Other isomers weren't searched for, and may lie lower. The check that follows covers only the members that are marked as within it. On 16 measured thresholds of dissociative ionisation (of halomethanes, three hydrides and three carbonyls), ωB97M-V is off by a mean of 0.25 eV (2.1%), which passes the limit of 3% that was set beforehand, as do its trends."], "members": [{"member": "e⁻ + Ir(Me-amd)(cod) → Ir(Me-amd)⁺ + cod + 2 e⁻ (L = cod, 1,5-cyclooctadiene)", "ωB97M-V": 10.9, "PBE0-D3(BJ)": 11.04, "r²SCAN-D4": 11.1, "B2GP-PLYP-D3(BJ)": 11.38}, {"member": "e⁻ + Ir(Me-amd)(C2H4) → Ir(Me-amd)⁺ + C2H4 + 2 e⁻ (L = C2H4, ethylene)", "ωB97M-V": 8.58, "PBE0-D3(BJ)": 8.66, "r²SCAN-D4": 8.66, "B2GP-PLYP-D3(BJ)": 8.75}, {"member": "e⁻ + Ir(Me-amd)(CO) → Ir(Me-amd)⁺ + CO + 2 e⁻ (L = CO, carbonyl)", "note": "ωB97M-V lies 0.34 eV outside the other functionals' range for this value, so the main value is unsure. In smaller compounds of transition metals where it did so, CCSD(T) usually lay towards the others.", "ωB97M-V": 9.01, "PBE0-D3(BJ)": 9.34, "r²SCAN-D4": 9.5, "B2GP-PLYP-D3(BJ)": 9.47}], "agreement": {"margin": 0.05, "all methods": {"on_each_member's_sign": {"agree": 3, "disagree": 0}, "on_each_pair's_order": {"agree": 3, "disagree": 0}}, "PBE0-D3(BJ) against ωB97M-V": {"on_each_member's_sign": {"agree": 3, "disagree": 0}, "on_each_pair's_order": {"agree": 3, "disagree": 0}, "mean_difference": 0.183, "mean_absolute_difference_as_percent_of_the_mean_size": 1.9, "mean_absolute_difference_in_changes_between_members_as_percent_of_their_mean_size": 10.8}, "r²SCAN-D4 against ωB97M-V": {"on_each_member's_sign": {"agree": 3, "disagree": 0}, "on_each_pair's_order": {"agree": 3, "disagree": 0}, "mean_difference": 0.257, "mean_absolute_difference_as_percent_of_the_mean_size": 2.7, "mean_absolute_difference_in_changes_between_members_as_percent_of_their_mean_size": 17.7}, "B2GP-PLYP-D3(BJ) against ωB97M-V": {"on_each_member's_sign": {"agree": 3, "disagree": 0}, "on_each_pair's_order": {"agree": 3, "disagree": 0}, "mean_difference": 0.37, "mean_absolute_difference_as_percent_of_the_mean_size": 3.9, "mean_absolute_difference_in_changes_between_members_as_percent_of_their_mean_size": 13.4}}}, {"quantity": "the threshold at 0 K of dissociative attachment, with the electron on what remains, in eV", "methods_and_checks": ["A threshold is the least energy that an electron has to bring for the parts at rest, with no barrier or resonance calculated, and a negative one means that the step gives out energy. Single points in PySCF, in a triple-zeta basis with diffuse functions (quadruple zeta for CCSD(T)), on ωB97X-D3(BJ) structures, with a shared spin–orbit shift and, unless the value is vertical, zero-point energy. A member may never have been made. Each ion has the lowest form that any start reached. Other isomers weren't searched for, and may lie lower. Thresholds of attachment aren't checked against measurements."], "members": [{"member": "e⁻ + Ir(Me-amd)(cod) → Ir(Me-amd)⁻ (rearranged) + cod (L = cod, 1,5-cyclooctadiene)", "note": "Ir(Me-amd)⁻ has 1 stretched or broken Ir–N bond (3.11 Å). So this value isn't comparable with an intact ion's. The spin–orbit shift, which is only rough for a transition metal's ions, is 0.37 eV for this value. In the reference determinant of B2GP-PLYP-D3(BJ), Ir(Me-amd)⁻ is a mixture of spins (⟨S²⟩ is 1.14, against 0.75 for a pure doublet), which makes B2GP-PLYP-D3(BJ) less sure.", "ωB97M-V": 4.06, "PBE0-D3(BJ)": 4.32, "r²SCAN-D4": 4.3, "B2GP-PLYP-D3(BJ)": 4.68}, {"member": "e⁻ + Ir(Me-amd)(C2H4) → Ir(Me-amd)⁻ (rearranged) + C2H4 (L = C2H4, ethylene)", "note": "Ir(Me-amd)⁻ has 1 stretched or broken Ir–N bond (3.11 Å). So this value isn't comparable with an intact ion's. The spin–orbit shift, which is only rough for a transition metal's ions, is 0.36 eV for this value. In the reference determinant of B2GP-PLYP-D3(BJ), Ir(Me-amd)⁻ is a mixture of spins (⟨S²⟩ is 1.14, against 0.75 for a pure doublet), which makes B2GP-PLYP-D3(BJ) less sure.", "ωB97M-V": 1.73, "PBE0-D3(BJ)": 1.94, "r²SCAN-D4": 1.86, "B2GP-PLYP-D3(BJ)": 2.05}, {"member": "e⁻ + Ir(Me-amd)(CO) → Ir(Me-amd)⁻ (rearranged) + CO (L = CO, carbonyl)", "note": "Ir(Me-amd)⁻ has 1 stretched or broken Ir–N bond (3.11 Å). So this value isn't comparable with an intact ion's. ωB97M-V lies 0.46 eV outside the other functionals' range for this value, so the main value is unsure. In smaller compounds of transition metals where it did so, CCSD(T) usually lay towards the others. The spin–orbit shift, which is only rough for a transition metal's ions, is 0.36 eV for this value. Its own record has more doubts.", "ωB97M-V": 2.17, "PBE0-D3(BJ)": 2.62, "r²SCAN-D4": 2.7, "B2GP-PLYP-D3(BJ)": 2.77}], "agreement": {"margin": 0.05, "all methods": {"on_each_member's_sign": {"agree": 3, "disagree": 0}, "on_each_pair's_order": {"agree": 3, "disagree": 0}}, "PBE0-D3(BJ) against ωB97M-V": {"on_each_member's_sign": {"agree": 3, "disagree": 0}, "on_each_pair's_order": {"agree": 3, "disagree": 0}, "mean_difference": 0.307, "mean_absolute_difference_as_percent_of_the_mean_size": 11.6, "mean_absolute_difference_in_changes_between_members_as_percent_of_their_mean_size": 10.3}, "r²SCAN-D4 against ωB97M-V": {"on_each_member's_sign": {"agree": 3, "disagree": 0}, "on_each_pair's_order": {"agree": 3, "disagree": 0}, "mean_difference": 0.3, "mean_absolute_difference_as_percent_of_the_mean_size": 11.3, "mean_absolute_difference_in_changes_between_members_as_percent_of_their_mean_size": 17.2}, "B2GP-PLYP-D3(BJ) against ωB97M-V": {"on_each_member's_sign": {"agree": 3, "disagree": 0}, "on_each_pair's_order": {"agree": 3, "disagree": 0}, "mean_difference": 0.513, "mean_absolute_difference_as_percent_of_the_mean_size": 19.3, "mean_absolute_difference_in_changes_between_members_as_percent_of_their_mean_size": 12.9}}}]}